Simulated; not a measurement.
{"formula": "MnN", "space_group": "Fm-3m", "property": "dilute substitutional solute", "of": {"solute": "Si"}, "method": {"name": "r²SCAN supercell, relaxed in a fixed cell and corrected for its strain", "program": "dft", "known_error": "In pure non-magnetic metals, plain r²SCAN missed 22 measured heats of solution by 0.13 eV on average and up to 0.5, 32 changes of volume by 0.6 Å³ and up to 3.8, with transition metals' the worst, and 18 bindings with a vacancy by 0.07 eV and up to 0.2, and all three heats at saturation were 0.3 to 0.7 eV too high; no compound was checked; no magnet was checked in this functional."}, "notes": ["One atom of Si took the place of one of Mn or N in an antiferromagnetic supercell of 72 atoms that repeats every 9.3 Å, and the atoms were relaxed in the fixed cell. Each of two unlike sites was calculated.", "The remaining notes are on the crystal's structure and ground state.", "r²SCAN can give a metal moments that are too large, or that the real one lacks, and can choose the wrong order.", "r²SCAN's large moments on Mn made several metals' volumes over 5% too large in our tests."], "caution": "The crystal's structure or ground state is in some doubt; see the notes after the results.", "structure": {"cell": {"a": 4.188}, "sites": [["Mn", "4a", 0, 0, 0], ["N", "4b", 0.5, 0.5, 0.5]], "relaxed_in": "r²SCAN", "starting_structure": "a calculated one from the Materials Project"}, "values": {"replaces": "Mn", "heat_of_solution_from_its_element_eV": -0.66, "chemical_potential_of_the_replaced_atom_for_that_heat_from_its_element_eV": -0.57, "heat_of_solution_at_saturation_eV": 1.75, "change_of_volume_Å3_per_solute_atom": -0.6}, "ground_state": {"method": "r²SCAN", "program": "dft", "energy_above_hull_meV_per_atom": 0, "magnetic_order": "antiferromagnetic"}, "notes_on_the_results": {"notes": ["Its heat of solution on Mn is −0.66 eV, counted from Si (space group Fd-3m), so dissolving it gives off heat. By these energies the host can't form from its gas at 1000 K and 1 bar, so that is in the growth that needs the least of it, with a chemical potential, counted from the element at 0 K, of −0.57 eV for Mn, in equilibrium with solid Mn₃N₂ from the Materials Project. The heat would be 3.97 eV on N. At saturation the heat on Mn is 1.75 eV, with chemical potentials, counted from the elements at 0 K, of −2.41 eV for Si and −0.57 eV for Mn, in equilibrium with solid Mn₃N₂ from the Materials Project and solid MnSiN₂ from our own calculations. That heat depends on how stable solid MnSiN₂ really is, for which only a predicted structure was used. The higher the heat at saturation, the less dissolves.", "With the Si on Mn, relaxing moves the nearest atoms: 6 N by 0.17 Å inwards. The Si stays on the site, and as nearest neighbours has 6 N at 1.92 Å. By the cell's stress and the host's bulk modulus, each atom of Si would shrink the crystal by 0.6 Å³, or 7% of a mean atom's volume. The Si itself has next to no moment. The cell has a net moment of 2.60 μB.", "On N the Si would change the volume by +11.9 Å³, and has 6 Mn at 2.27 Å.", "No site between the atoms was calculated. Each cell was relaxed again after the Si had been pushed 0.3 Å off its place, so that no symmetry could hold it. That gained no more than 0.02 eV. A lower form may still have been missed. Zero-point motion and the entropy of vibrations are left out.", "The remaining notes are on the crystal's structure and ground state.", "In its magnetic order, a distortion strains the crystal by up to 1.0%, which is averaged out in the structure that is given."]}, "run_times": {"this_property": ["Choice of a supercell: 3 s on 16 vCPUs (AMD EPYC).", "r²SCAN single point (4 atoms, 4,320 k-points, spin-polarised): 32 s on 16 vCPUs (AMD EPYC).", "r²SCAN single point, 2 runs (4 atoms, 4,320 k-points, spin-polarised): 4 s each on one H100 GPU.", "r²SCAN single point, 2 runs (72 atoms, 240 k-points, spin-polarised): 5.2 to 6.6 min each on 16 vCPUs (AMD EPYC).", "r²SCAN relaxation in a fixed cell, 6 runs (72 atoms, 3×3×3 k-mesh, spin-polarised): from 64 s (5 steps) to 2.4 min (6 steps) on 16 vCPUs (AMD EPYC), summing to 9.9 min.", "Together these used 5.9 vCPU-hours and 8 s of an H100.", "Its runs, timed or not, include those on the perfect crystal, but not any shared ones behind its elements' energies and its competing phases."]}}